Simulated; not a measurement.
{"formula": "La3NiAu", "space_group": "C2/m", "property": "relaxed structure and formation energy", "method": {"name": "r²SCAN", "program": "dft", "known_error": "On alloys and other crystals with few anions or none in our tests, it missed measured formation enthalpies by 0.05 eV per atom and volumes by 1.5% on average. Its competing phases and elements may have used any of our builds. Put on one zero, their energies agreed within 0.13 meV per atom in nine of ten, but about one magnetic run in fifty ended in another state."}, "notes": ["A learned potential took the relaxation's first steps, and DFT finished it. No distortion of lower symmetry was looked for, except any that an order of spins or orbitals brings, so the crystal may be unstable against one.", "The values with spin–orbit coupling rest on a further run, with no atom moved and the spins started along c. All the others leave it out.", "The hull is built from a list of measured and predicted phases of these elements, in the same method. Most of those were relaxed by a learned potential and then loosely by DFT, which in a few left the potential's cell as it was.", "In our tests the cohesive energies of 22 transition metals missed by 0.4 eV per atom on average, and a compound carries its elements' errors in proportion.", "The states at the Fermi level are averaged over about 0.1 eV.", "A label such as La1 counts that element's sites, in the structure's order.", "The formation energy is relative to double hcp La, ferromagnetic fcc Ni and fcc Au.", "Our list of phases has no other structure of this formula, so none was compared."], "caution": "Some of these results are doubtful; see the notes after them.", "structure": {"cell": {"a": 16.359, "b": 4.023, "c": 8.595, "beta": 94.76}, "sites": [["La", "4i", 0.0497, 0, 0.3115], ["La", "4i", 0.2395, 0, 0.7019], ["La", "4i", 0.3924, 0, 0.0366], ["Ni", "4i", 0.213, 0, 0.0698], ["Au", "4i", 0.4033, 0, 0.4199]], "relaxed_in": "r²SCAN", "before_relaxation": {"source": "a calculated one from the Alexandria database", "space_group": "C2/m", "cell": {"a": 16.285, "b": 4.033, "c": 8.545, "beta": 93.4}, "sites": [["La", "4i", 0.0482, 0, 0.3043], ["La", "4i", 0.241, 0, 0.7015], ["La", "4i", 0.3956, 0, 0.0404], ["Ni", "4i", 0.2117, 0, 0.0716], ["Au", "4i", 0.4015, 0, 0.4269]]}}, "values": {"formation_energy_eV_per_atom": -0.47, "energy_above_hull_meV_per_atom": 17, "cohesive_energy_eV_per_atom": 4.44, "band_gap_eV": 0.0, "states_at_fermi_level_per_eV_per_atom": 0.75, "unenhanced_sommerfeld_coefficient_mJ_per_K2_per_mol_of_atoms": 1.78, "density_g_per_cm3": 7.92, "volume_Å3_per_atom": 28.19, "magnetic_order": "ferromagnetic", "kind_of_order_is_decided_in_this_method": false, "net_moment_μB_per_formula_unit": 0.58, "formation_energy_with_spin_orbit_eV_per_atom": -0.48, "band_gap_with_spin_orbit_eV": 0.0, "states_at_fermi_level_with_spin_orbit_per_eV_per_atom": 0.76, "dimensions_of_bonding": 3, "is_polar": false, "nearest_neighbours_Å": {"Ni–Ni": 2.68, "La–Ni": 2.76, "La–Au": 3.11}, "neighbours": {"La1": "4 Au (2 at 3.11 and 2 at 3.32 Å), 1 Ni at 3.52 Å and 9 La at 3.74 to 4.02 Å", "La2": "3 Ni (2 at 2.87 and 1 at 3.23 Å), 3 Au (2 at 3.19 and 1 at 3.76 Å) and 9 La at 3.65 to 4.05 Å", "La3": "3 Ni (2 at 2.76 and 1 at 2.97 Å), 1 Au at 3.28 Å and 10 La at 3.63 to 4.02 Å", "Ni": "2 Ni at 2.68 Å and 7 La at 2.76 to 3.52 Å", "Au": "8 La (7 at 3.11 to 3.32 and 1 at 3.76 Å) and 1 Au at 3.34 Å"}, "lowest_mixture_of_other_formulas": [{"formula": "La2NiAu", "space_group": "Pnma", "share_of_atoms": 0.457, "formation_energy_eV_per_atom": -0.585, "structure_is_by_analogy": true}, {"formula": "La7Ni3", "space_group": "P6_3mc", "share_of_atoms": 0.286, "formation_energy_eV_per_atom": -0.2, "structure_is_from": "the Materials Project"}, {"formula": "La2Au", "space_group": "Pnma", "share_of_atoms": 0.257, "formation_energy_eV_per_atom": -0.632, "structure_is_from": "the Materials Project"}], "energy_above_that_mixture_meV_per_atom": 17}, "notes_on_the_results": {"notes": ["The relaxed crystal is itself among the listed phases, one from Alexandria.", "The magnetic order is undecided, since a rougher run with opposed spins, which are slight within the atomic spheres, ended near or below parallel spins and wasn't followed up. DFT often gives a metal weak moments that the real one lacks, so this one's may not be real."]}, "run_times": {"relaxation_and_ground_state": ["The learned potential PET-OMat, first guess at the structure, which DFT may not use (10 atoms): 8 s on 4 vCPUs (AMD EPYC).", "r²SCAN single point, 2 runs (10 atoms): 22 s (144 k-points, light settings) and 34 s (36 k-points, spin-polarised) on 4 vCPUs (AMD EPYC).", "r²SCAN single point, 10 runs: from 17 s (10 atoms, 360 k-points) to 3.9 min (20 atoms, 80 k-points, spin-polarised, light settings) on 16 vCPUs, summing to 11 min.", "r²SCAN relaxation, 2 runs (10 atoms, 162 k-points): 24 s (7 steps) and 67 s (spin-polarised, 6 steps) on 16 vCPUs.", "r²SCAN single point with band energies (10 atoms, 360 k-points, bands at 233 k-points, spin-polarised): 98 s on 16 vCPUs (AMD EPYC).", "r²SCAN single point with density of states (10 atoms, 80 k-points, 640-point k-mesh for the density of states, spin-polarised): 27 s on 16 vCPUs (AMD EPYC).", "r²SCAN+SOC single point with density of states (10 atoms, 80 k-points, 640-point k-mesh for the density of states): 2.8 min on 16 vCPUs (AMD EPYC).", "Together these used 4.7 vCPU-hours."]}}